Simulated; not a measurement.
{"formula": "FeRh2O6", "space_group": "P-31m", "property": "magnetic ground state among collinear orders", "method": {"name": "r²SCAN+U (U = 2.5 eV on Fe)", "program": "dft", "known_error": "On oxides and halides with a U in our tests, it told rightly whether a magnet has a net moment or is an antiferromagnet in 158 of 184, missed measured ordered moments by 0.3 μB on average, and gave an order to 10 of 11 that really have none. Its competing phases and elements may have used any of our builds. Put on one zero, their energies agreed within 0.13 meV per atom in nine of ten, but about one magnetic run in fifty ended in another state."}, "notes": ["The moments are spins alone, and a site's is that within a sphere whose radius is about 0.4 of its atom's shortest bond. That holds only a third to three quarters of a 4d or 5d ion's spin.", "The polarisation is averaged over about 0.1 eV."], "caution": "Some of these results are doubtful; see the notes after them.", "values": {"magnetic_order": "ferrimagnetic", "kind_of_order_is_decided_in_this_method": false, "net_moment_μB_per_formula_unit": 2.0, "magnetisation_T": 0.25, "site_moments_μB": {"Fe": 3.95, "Rh": -0.58, "O": -0.13}, "spin_polarisation_at_fermi_level_percent": 100, "whole_band_gap_of_the_insulating_spin_eV": 1.26, "list_of_orders": [{"order": "the ground state's order (spins opposed in none of the Rh–Rh pairs at 2.89 Å, all of the Fe–Rh pairs at 3.62 Å and none of the Fe–Fe pairs at 4.37 Å)", "energy_meV_per_magnetic_atom": -6.2}, {"order": "spins opposed in none of the Rh–Rh pairs at 2.89 Å, half of the Fe–Rh pairs at 3.62 Å and all of the Fe–Fe pairs at 4.37 Å", "energy_meV_per_magnetic_atom": -4.2}, {"order": "parallel spins", "energy_meV_per_magnetic_atom": 0}]}, "structure": {"cell": {"a": 4.991, "c": 4.325}, "sites": [["Fe", "1a", 0, 0, 0], ["Rh", "2d", "1/3", "2/3", 0.5], ["O", "6k", 0.3435, 0, 0.2512]], "relaxed_in": "r²SCAN+U (U = 2.5 eV on Fe)", "starting_structure": "a calculated one from the Alexandria database"}, "ground_state": {"method": "r²SCAN+U", "program": "dft", "energy_above_hull_meV_per_atom": 137}, "notes_on_the_results": {"notes": ["By their coarse meshes of k-points, the list's energies can be several meV off.", "The magnetic order is undecided, since the lowest states are too close to rank with confidence. One of them has opposed spins and no net moment, and the values are for another. Spins are parallel out to 2.88 Å, and opposed in all of the Fe–Rh pairs at 3.60 Å and in none of the Fe–Fe pairs at 4.33 Å.", "This is the lowest state found from 15 collinear starts. The list's distances and energies, per Fe or Rh atom, are from rougher runs with fewer k-points, on the structure relaxed from parallel spins. With the two compared states relaxed and with the full k-points, this state lies 14.6 meV per Fe or Rh atom below parallel spins. The list leaves out further states, from +17.3 up.", "The Rh ions lie on a symmetry axis and, by a rough count from the net moment, may have their d level partly filled. Uniform strains that split it led to no clearly lower state, but no run started from a Jahn–Teller distortion that alternates from ion to ion. So r²SCAN+U could have missed a gap that needs such a distortion, or an order of the orbitals or charges.", "The electrons with a U may settle in several states, and this is the lowest that a search found in this cell.", "It is a half-metal, with its gap in the minority spin.", "The crystal comes out as a metal with its U, which suits insulators: a U favours moments, and an order of charges or orbitals that would open a gap can be missed.", "The ground state leaves out spin–orbit coupling, which is strong on Rh, and can change or remove the moments, and with them the order and any gap."]}}